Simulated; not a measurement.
{"formula": "Ba2SiO4", "space_group": "Pnma", "property": "surface energy and band edges", "of": {"face": "(1 0 1)", "termination": "2 O, with Ba at 0.20 Å beneath it as cut"}, "method": {"name": "r²SCAN on a slab, with HSE06 for the band edges that are marked so", "program": "dft", "known_error": "In our tests on ten faces, ionisation energies were on average 0.4 eV off in HSE06 and 0.8 in r²SCAN, and up to 1.1 and 1.7 too low (MgO), and seven faces' affinities 0.3 and 0.4 eV off on average, and up to 0.9 and 1.2; the surface energy is untested."}, "notes": ["The band edges are the crystal's own, and leave out the face's states in the gap.", "The cut breaks 29.8 Ba–O (2.70 to 3.23 Å) bonds per nm², for the two new faces together.", "The slab is bare and stoichiometric. A learned potential (PET-OMat) chose its cut and starting positions, from which r²SCAN relaxed it, with its middle held. A reconstruction may have been missed.", "The remaining notes are on the crystal's structure and ground state.", "The gap in r²SCAN is typically 20 to 30% too narrow, by our tests."], "caution": "Some of these results are doubtful; see the notes after them.", "structure": {"cell": {"a": 7.521, "b": 5.802, "c": 10.257}, "sites": [["Ba", "4c", 0.0086, 0.25, 0.1943], ["Ba", "4c", 0.3389, 0.25, 0.9155], ["Si", "4c", 0.272, 0.25, 0.5794], ["O", "4c", 0.194, 0.25, 0.4291], ["O", "4c", 0.4886, 0.25, 0.584], ["O", "8d", 0.1929, 0.0189, 0.6499]], "relaxed_in": "r²SCAN", "starting_structure": "a calculated one from the Materials Project", "slab": {"atoms": 84, "thickness_A": 18.2, "surface_cell": {"a": 5.8, "b": 12.72, "gamma": 90.0}}}, "values": {"surface_energy_J_per_m2": 0.84, "ionisation_energy_eV": 5.13, "electron_affinity_eV": -0.27, "ionisation_energy_hse06_eV": 5.86, "electron_affinity_hse06_eV": -0.56, "gap_at_face_eV": 3.02, "filled_surface_states_above_valence_top_eV": 0.68, "empty_surface_states_below_conduction_bottom_eV": 1.7, "tensile_surface_stress_averaged_over_directions_N_per_m": 0.1, "outer_atoms_move_out_from_slab_middle_A": {"O": -0.21}}, "ground_state": {"method": "r²SCAN", "program": "dft", "energy_above_hull_meV_per_atom": 0, "magnetic_order": "none"}, "notes_on_the_results": {"notes": ["The lowest of the face's empty states lies only 1.43 eV under the vacuum level, and so may reach well outside the face."]}, "run_times": {"this_property": ["The learned potential PET-OMat, first guess at the structure, which DFT may not use (28 atoms): 12 s on 4 vCPUs (Intel Xeon).", "The learned potential PET-OMat, screening and relaxations of candidate slabs, 3 runs (at most 128 atoms): from 2.0 min (1 face) to 8.9 min (13 faces) on 16 vCPUs (Intel Xeon), summing to 14 min.", "r²SCAN relaxation in a fixed cell, 6 runs (cell with vacuum): from 86 s (28 atoms, 9 k-points, 6 steps) to 7.3 min (84 atoms, 6 k-points, 7 steps) on 16 vCPUs (AMD EPYC), summing to 22 min.", "r²SCAN single point, 6 runs: from 20 s (28 atoms, 36 k-points) to 46 s (28 atoms, 12 k-points, cell with vacuum) on 4 vCPUs (AMD EPYC), summing to 3.1 min.", "r²SCAN single point, 6 runs (cell with vacuum): from 32 s (56 atoms, 6 k-points) to 99 s (84 atoms, 8 k-points) on 16 vCPUs (AMD EPYC), summing to 5.8 min.", "r²SCAN single point with band energies, 3 runs (cell with vacuum): from 1.9 min (56 atoms, 12 k-points, bands at 22 k-points) to 6.2 min (84 atoms, 8 k-points, bands at 18 k-points) on 16 vCPUs (AMD EPYC), summing to 11 min.", "r²SCAN single point with band energies (28 atoms, 18 k-points, bands at 1 k-point): 20 s on 4 vCPUs (AMD EPYC).", "HSE06 single point with band energies (28 atoms, 18 k-points, bands at 1 k-point): 2.0 min on 16 vCPUs (Intel Xeon).", "HSE06 single point, 3 runs (cell with vacuum): from 3.3 min (28 atoms, 6 k-points) to 16 min (56 atoms, 6 k-points) on 16 vCPUs (AMD EPYC), summing to 29 min.", "Together these used 23 vCPU-hours.", "These runs were for 3 cuts of its faces together."]}}